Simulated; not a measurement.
{"formula": "Cs3Ti3Te11", "space_group": "P2_1/c", "property": "magnetic ground state among collinear orders", "method": {"name": "r²SCAN+rVV10", "program": "dft", "known_error": "On insulators without a U in our tests, it told rightly whether a magnet has a net moment or is an antiferromagnet in 124 of 135, missed measured ordered moments by 0.4 μB on average, and gave an order to 9 of 22 that really have none. Its competing phases and elements may have used any of our builds. Put on one zero, their energies agreed within 0.13 meV per atom in nine of ten, but about one magnetic run in fifty ended in another state."}, "notes": ["The moments are spins alone, and a site's is that within a sphere whose radius is about 0.4 of its atom's shortest bond.", "A label such as Ti1 counts that element's sites, in the structure's order.", "The values with spin–orbit coupling rest on a further run, with no atom moved and the spins started along c. All the others leave it out.", "Without a U, the gap in r²SCAN+rVV10 of a compound with moments on an open d shell can be several times too narrow."], "caution": "Some of these results are doubtful; see the notes after them.", "structure": {"cell": {"a": 10.871, "b": 15.444, "c": 18.124, "beta": 124.63}, "sites": [["Cs", "4e", 0.0672, 0.0292, 0.1502], ["Cs", "4e", 0.2103, 0.621, 0.9388], ["Cs", "4e", 0.4302, 0.1092, 0.8792], ["Ti", "4e", 0.1482, 0.7019, 0.1781], ["Ti", "4e", 0.1583, 0.2177, 0.9807], ["Ti", "4e", 0.4556, 0.1883, 0.1774], ["Te", "4e", 0.0559, 0.2122, 0.8081], ["Te", "4e", 0.083, 0.1088, 0.4788], ["Te", "4e", 0.1008, 0.5369, 0.2203], ["Te", "4e", 0.1365, 0.6911, 0.5509], ["Te", "4e", 0.1941, 0.2172, 0.6358], ["Te", "4e", 0.2838, 0.0651, 0.0483], ["Te", "4e", 0.3309, 0.6645, 0.3664], ["Te", "4e", 0.353, 0.5706, 0.1888], ["Te", "4e", 0.3546, 0.661, 0.7357], ["Te", "4e", 0.4192, 0.153, 0.3151], ["Te", "4e", 0.4372, 0.2032, 0.5446]], "relaxed_in": "r²SCAN+rVV10", "starting_structure": "a calculated one from the Materials Project"}, "values": {"magnetic_order": "antiferromagnetic", "kind_of_order_is_decided_in_this_method": false, "net_moment_μB_per_formula_unit": 0.0, "site_moments_μB": {"Ti1": [0.27, -0.27], "Ti2": [0.4, -0.4], "Ti3": [0.27, -0.27]}, "with_spin_orbit": {"sizes_of_spin_moments_μB": {"Ti": {"from": 0.27, "to": 0.39}}}, "without_it_on_the_same_k_points": {"sizes_of_spin_moments_μB": {"Ti": {"from": 0.27, "to": 0.4}}}, "list_of_orders": [{"order": "spins opposed in none of the Ti1–Ti3 pairs at 3.55 Å, all of the Ti2–Ti2 pairs at 7.76 Å and all of the Ti2–Ti3 pairs at 7.93 Å", "energy_meV_per_magnetic_atom": -0.2}, {"order": "the ground state's order (spins opposed in none of the Ti1–Ti3 pairs at 3.55 Å, all of the Ti2–Ti2 pairs at 7.76 Å and none of the Ti2–Ti3 pairs at 7.93 Å)", "energy_meV_per_magnetic_atom": -0.1}, {"order": "spins opposed in none of the Ti1–Ti3 pairs at 3.55 Å, none of the Ti2–Ti2 pairs at 7.76 Å and all of the Ti2–Ti3 pairs at 7.93 Å", "energy_meV_per_magnetic_atom": -0.1}, {"order": "parallel spins", "energy_meV_per_magnetic_atom": 0}]}, "ground_state": {"method": "r²SCAN+rVV10", "program": "dft", "energy_above_hull_meV_per_atom": 0}, "notes_on_the_results": {"notes": ["By their coarse meshes of k-points, the list's energies can be several meV off.", "The magnetic order is undecided, since the lowest states are too close to rank with confidence. One of them has a net moment of 1.0 μB per formula unit, and the values are for another. Spins are parallel out to 6.55 Å, and opposed in all of the Ti2–Ti2 pairs at 7.76 Å and in none of the Ti2–Ti3 pairs at 7.93 Å. The spins form (010) layers 1.4 to 6.3 Å apart, two up and two down.", "This is the lowest state found from 47 collinear starts. The list's distances and energies, per Ti, are from rougher runs with fewer k-points, on the structure relaxed from parallel spins. With the full k-points, and relaxed only where that promised a gain, this state lies 0.1 meV per Ti below parallel spins. Relaxing this order promised next to no gain, so its structure is the one to which the parallel start relaxed. The order that is lowest in the list has no final run to set against this one, so the pattern of the opposed spins is in doubt. In the rougher runs, an opposed order at +1.3 meV per Ti has a gap in r²SCAN+rVV10 that is 0.16 eV wider than parallel spins'. The list leaves out further states, from +0.8 up.", "The ground state's band edges weren't searched for again with spin–orbit coupling, so its gap with that may be too wide."]}}